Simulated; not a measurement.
{"formula": "Sb8Se9S3", "space_group": "P-1", "property": "core-level shift in X-ray photoemission", "of": {"line": "Sb 3d", "reference": "antimony, in space group 166"}, "method": {"name": "r²SCAN without spin–orbit coupling, with a core electron taken out of one atom in a supercell of 80 atoms, and the valence electrons relaxed (ΔSCF). Our own script subtracts the reference crystal's result", "program": "VASP 6.6.1, with our DFT code and pydefect 0.10.1 for a charged supercell's images", "known_error": "In our tests on 31 lines of mostly covalent crystals with a gap and no oxygen or halogen, it missed the measured shifts by 0.3 eV on average, usually too high, and by about 0.9 in diamond, AlN and ZnS, while in ionic oxides most shifts were about 1 eV too high."}, "notes": ["The hole leaves the supercell charged. The screening part includes a correction of +0.12 eV for its periodic images, with the electrons' permittivity of 9.2 to 16.1 that our DFT code gives in r²SCAN.", "Counted from the valence band's top, as the known error's measurements of such crystals are too, a shift tells as much of that top as of the atom's charge. Counted from the Fermi level, as most spectra are, the line would lie higher by up to that top's real distance from the conduction band. The top is r²SCAN's, whose error differs between kinds of state, so a small shift between two crystals with unlike tops may be the functional's.", "The sites of Sb are numbered as the structure lists them, and a value without a site is the mean over its atoms.", "A positive shift is a higher binding energy than the reference's. The initial-state part is from the level's depth in the ground state, and the screening part is positive where the hole is screened less well than in the reference. Satellites, vibrations and surfaces are left out.", "The level's depth is from the crystal's own cell, and the screening part from two runs of the supercell with the same settings, with the hole and without. There the hole's atom is a species of its own, and the others may have softer PAW files.", "The reference was calculated at its measured structure.", "The remaining notes are on the crystal's structure and ground state.", "Without spin–orbit coupling, a narrow gap in r²SCAN+rVV10 of a compound of Sb, Te, Hg or Tl can be too wide as well as too narrow."], "structure": {"cell": {"a": 7.898, "b": 11.54, "c": 12.559, "alpha": 90.37, "beta": 108.2, "gamma": 90.02}, "sites": [["Sb", "2i", 0.0493, 0.0288, 0.3581], ["Sb", "2i", 0.1053, 0.171, 0.9699], ["Sb", "2i", 0.1381, 0.6721, 0.5292], ["Sb", "2i", 0.1985, 0.5413, 0.1464], ["Sb", "2i", 0.3139, 0.4683, 0.8601], ["Sb", "2i", 0.3562, 0.3255, 0.4668], ["Sb", "2i", 0.3852, 0.8298, 0.0282], ["Sb", "2i", 0.4452, 0.9642, 0.6465], ["Se", "2i", 0.0241, 0.306, 0.7915], ["Se", "2i", 0.0596, 0.4459, 0.3689], ["Se", "2i", 0.098, 0.6306, 0.9469], ["Se", "2i", 0.2277, 0.8086, 0.7103], ["Se", "2i", 0.2669, 0.1867, 0.2876], ["Se", "2i", 0.3109, 0.0521, 0.8715], ["Se", "2i", 0.3503, 0.8682, 0.4486], ["Se", "2i", 0.4382, 0.5566, 0.6272], ["Se", "2i", 0.4806, 0.6962, 0.2111], ["S", "2i", 0.1478, 0.1194, 0.5452], ["S", "2i", 0.1834, 0.9383, 0.1169], ["S", "2i", 0.3996, 0.382, 0.0477]], "relaxed_in": "r²SCAN+rVV10", "starting_structure": "an ordered model of a disordered alloy, made by putting other elements into a structure from the Materials Project or the Crystallography Open Database and relaxing it with the learned potential PET-OMat"}, "values": {"binding_energy_from_the_valence_band_top_eV": 528.52, "binding_energy_shift_eV": 0.32, "initial_state_part_eV": -0.3, "screening_part_eV": 0.61, "binding_energy_from_the_valence_band_top_by_site_eV": {"Sb1": 528.5, "Sb2": 528.6, "Sb3": 528.49, "Sb4": 528.46, "Sb5": 528.52, "Sb6": 528.51, "Sb7": 528.58, "Sb8": 528.47}, "binding_energy_shift_by_site_eV": {"Sb1": 0.3, "Sb2": 0.4, "Sb3": 0.29, "Sb4": 0.26, "Sb5": 0.32, "Sb6": 0.31, "Sb7": 0.38, "Sb8": 0.27}, "initial_state_part_by_site_eV": {"Sb1": -0.34, "Sb2": -0.23, "Sb3": -0.29, "Sb4": -0.34, "Sb5": -0.32, "Sb6": -0.28, "Sb7": -0.24, "Sb8": -0.33}, "screening_part_by_site_eV": {"Sb1": 0.64, "Sb2": 0.63, "Sb3": 0.58, "Sb4": 0.6, "Sb5": 0.64, "Sb6": 0.59, "Sb7": 0.62, "Sb8": 0.6}, "counted_from": "the valence band's top", "reference_counted_from": "the Fermi level"}, "ground_state": {"method": "r²SCAN+rVV10", "program": "our DFT code", "energy_above_hull_meV_per_atom": 3, "magnetic_order": "none"}, "run_times": {"this_property": ["Our DFT code, r²SCAN DFPT permittivity and Born charges with their ground state (40 atoms, 20 k-points, further k-points of its own for the field's response): 22 min on 16 vCPUs (AMD EPYC).", "pydefect, image-charge correction: 1 s on 4 vCPUs (AMD EPYC).", "Its runs, timed or not, include those on its reference."]}}